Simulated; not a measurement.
{"property": "capture of carriers at a defect's level", "host": "SiGe, ordered as zinc blende (the real alloy is random)", "formula": "SiGe", "space_group": "F-43m", "defect": "a vacancy of Si", "symbol": "v_Si", "level": "(0/-1)", "series": ["Capture at the levels of v_Si in SiGe, ordered as zinc blende (the real alloy is random)", "Capture at the (0/-1) level of v_Si in SiGe, ordered as zinc blende (the real alloy is random), alone and with a neighbouring defect", "Capture at the (0/-1) level of defects on a site of Si in SiGe, ordered as zinc blende (the real alloy is random)", "Capture at the (0/-1) level of a vacancy on a group-IV site, in several hosts"], "method": "Every value is calculated by DFT, and not measured, in our plane-wave PAW DFT code. Each is under its method's name: the screened hybrid HSE06; DD-r²SCAN, which is r²SCAN with a share of 1/ε∞ = 0.081 of unscreened exact exchange; the middle-range hybrid HISS; or plain r²SCAN, whose gap is too narrow. The cell has 216 sites, on r²SCAN's lattice, with a shifted 2×2×2 k-mesh and smooth cutoffs centred on 360 eV (HSE06 and HISS) and 390 eV (DD-r²SCAN and r²SCAN). The defect's runs and the band edges take large frozen cores for Ge. Each charge's start came from a search of many sites, shapes and spins in r²SCAN and HSE06, on an earlier build. HSE06 relaxed those starts. To find two states that a downhill path joins, one charge's structure is then given the other charge and relaxed. Each method relaxed both states at those spins, and followed each along the line through the minima, with closed shells kept unpolarised. Lower electronic states were searched for at both minima's structures, and not at the other points. The points take a looser SCF tolerance than the default, which moved a test's energy by under 0.2 meV. Where the carrier leaves its orbital on the defect, the difference of the two curves is extended as a straight line. Levels have Kumagai and Oba's correction (Phys. Rev. B 89, 195205), and count from that method's own band edges. Cross-sections follow Alkauskas, Yan and Van de Walle (Phys. Rev. B 90, 075202), on each method's anharmonic curves. All take HSE06's electron–phonon coupling with the bands within 26 meV of the edge, uncorrected for the cell's charge, and a point charge's Sommerfeld factor at HSE06's harmonic mean mass. That analysis is by our own code. There is no spin–orbit coupling, dispersion term, vibrational entropy or narrowing of the gap by vibrations.", "lab_check": {"result": "This kind missed most of the marks that were set before it was compared with measurements. Only its levels passed. The figures are HSE06's, mostly for Si, Ge and GaN, and no gate oxide or silicon nitride was checked.", "levels": "Passed in HSE06 and DD-r²SCAN, and missed in the other two. 55 of 57 were found, and missed by 0.13 eV on average (10% of the gap), and by up to 0.67. DD-r²SCAN's missed by 0.13, HISS's by 0.18 and r²SCAN's by 0.28. Differences within a host missed by 0.14 eV, which is 90% of their mean size, though those over 0.2 eV had the right sign in 93% of pairs. The only three in oxides (Ga₂O₃ and ZnO) were all about 0.4 eV too shallow (34 to 71% of their depth). HSE06's gaps of GaN and AlN are 8% too narrow, and the other hybrids' 5 to 16% too wide. Oxides' gaps may be further off.", "relaxation_energies": "Missed. 20 were too large by 0.17 eV on average (53% of the measured mean), as an offset and not a factor, and the other hybrids' were larger still. In GaN about 0.07 eV of that comes from how the measured ones are defined. Changes within a host were good to 28%, and those over 0.1 eV had the right sign in 96% of pairs. Ten phonon energies were 37% too low, largely as they leave out the ions beyond the cell.", "light": "Missed. All 16 energies were too low, by 0.45 eV on average (17%; DD-r²SCAN's missed by 12% and HISS's by 11%) and by up to 1.3 in ZnO, though changes over 0.2 eV within a host all had the right sign. Ten widths in GaN were within 11% on average, but their order was unreliable.", "cross_sections": "Missed badly. 30 of 44 got a value. The 16 that release under three times their relaxation energy were off by a median factor of 10, and by up to 10⁵. The other 14 were off by a median factor of about 6,000, and by up to 10¹⁰ or more, nearly all too low, as were all 7 at attractive centres.", "barriers": "Missed. The cross-sections' own had a value for only 11, which missed by 0.02 eV on average, or as much as their size. Of the 16 classical barriers on the curves, 8 were under 0.1 eV, and the rest were 0.12 to 2.3 eV. So a high barrier or a small cross-section here doesn't show that the real capture is slow."}, "known_error": "A random sample, of 69 levels of 25 defects, was repeated in HSE06 in a cell about twice as large, at one k-point. In gaps over 2 eV the levels moved by 0.3% of the gap on average, the relaxation energies by 1.5% of their mean and the barriers by 5% of theirs. In narrower gaps those were 1.3%, 7% and 27%, the last mostly in a few cases. Cross-sections typically moved under twofold, but at worst by over 10⁵ (in Ge). By the later, fuller set of those repeats, about one in nine distances between the minima, and one in seven Huang–Rhys factors, moved by 10% or more. Searching 26 crossings in all coordinates changed their barriers by about 20% of their mean, and lowered 5 by over 0.1 eV. In a small cell, VASP's HSE06 repeated 172 sums of the two relaxation energies to 0.3% of their mean in the wider gaps, and to 0.5% in the narrower. In one more it ended in another electronic state, and was 55% higher. A barrier that rests on an extended curve is rough. Searching 61 defects again, with three times the random moves, found a lower state at 7 of their 183 stable charges (4%).", "definitions": "Q is the mass-weighted distance along the straight line from the higher charge's minimum (x = 0) to the lower's (x = 1). A charge's relaxation energy is its energy at the other's structure above its own minimum. Its phonon energy is from the cell's curvature along Q about that minimum, and its Huang–Rhys factor counts the phonons in its relaxation. A barrier on the curves is the least classical energy at which the two states meet, with the carrier at its band's edge. Tunnelling or a crossing off the line can make a real activation energy far lower, and a repulsive centre's field adds to it. Marcus's is (released − λ)²/4λ, for the mean relaxation energy λ, where the two are within twofold. A capture is inverted if it releases more than the final charge's relaxation energy. Light's energies are vertical ones, between the level and that band's edge. They're given where they lie in the gap and both charges keep the carrier on the defect, and don't show that it glows. A width is at half height, for a Gaussian. It takes one vibration along the line for all those in the cell, and so is narrower than they would give wherever soft and stiff ones both take part. A cross-section is for direct capture by many phonons alone, into one final structure, and is the coefficient over √(3kT/m), with the density-of-states mass. It leaves out capture through excited or hydrogen-like states, other vibrations, Auger capture and light, so a real one can be far larger. The carrier is taken to be in its band, though many oxides trap holes by themselves. A host's atom between the sites, with an empty site beside it, has sometimes just swung aside by about 1 Å, with its bonds whole. A small v is a vacancy.", "notes_with_values_in_HSE06_unless_they_name_another_method": ["Some of these results are doubtful; see the notes after them."], "band_gap_eV": {"HSE06": 1.09, "DD-r²SCAN": 1.1, "HISS": 1.35, "r²SCAN": 0.77}, "level_above_valence_band_eV": {"HSE06": 0.36, "DD-r²SCAN": 0.33, "HISS": 0.53, "r²SCAN": 0.22}, "distance_between_the_minima_u½Å": {"HSE06": 2.99, "DD-r²SCAN": 2.7, "HISS": 2.19, "r²SCAN": 1.45}, "longest_move_of_an_atom_Å": {"HSE06": 0.14, "DD-r²SCAN": 0.12, "HISS": 0.11, "r²SCAN": 0.07}, "states": [{"charge": 0, "net_spin_μB": 2, "structure_in_HSE06": "A 4-fold site of Si is empty.", "relaxation_energy_eV": {"HSE06": 0.08, "DD-r²SCAN": 0.07, "HISS": 0.12, "r²SCAN": 0.03}, "phonon_energy_meV": {"HSE06": 9, "DD-r²SCAN": 10, "HISS": 15, "r²SCAN": 11}, "Huang_Rhys_factor": {"HSE06": 9.0, "DD-r²SCAN": 7.3, "HISS": 8.3, "r²SCAN": 2.9}}, {"charge": -1, "net_spin_μB": 3, "structure_in_HSE06": "A 4-fold site of Si is empty.", "relaxation_energy_eV": {"HSE06": 0.13, "DD-r²SCAN": 0.11, "HISS": 0.13, "r²SCAN": 0.05}, "phonon_energy_meV": {"HSE06": 11, "DD-r²SCAN": 11, "HISS": 15, "r²SCAN": 14}, "Huang_Rhys_factor": {"HSE06": 12.0, "DD-r²SCAN": 9.4, "HISS": 8.5, "r²SCAN": 3.4}}], "electron_capture": {"reaction": "v_Si(0) + e⁻ → v_Si(-1)", "centre": "neutral", "energy_released_eV": {"HSE06": 0.74, "DD-r²SCAN": 0.77, "HISS": 0.82, "r²SCAN": 0.55}, "barrier_rests_on_an_extended_curve_in": "DD-r²SCAN and r²SCAN", "barrier_on_the_curves_eV": {"HSE06": 0.55, "DD-r²SCAN": 0.85, "HISS": 1.27, "r²SCAN": 0.64}, "Marcus's_barrier_eV": {"HSE06": 0.93, "DD-r²SCAN": 1.31, "HISS": 0.96, "r²SCAN": 1.63}, "emitted_light_eV": {"HSE06": 0.61, "DD-r²SCAN": 0.66, "HISS": 0.69, "r²SCAN": 0.5}, "its_width_at_0_K_eV": {"HSE06": 0.1, "DD-r²SCAN": 0.09, "HISS": 0.1, "r²SCAN": 0.06}, "absorbed_light_that_frees_the_carrier_eV": {"HSE06": 0.82, "DD-r²SCAN": 0.84, "HISS": 0.94, "r²SCAN": 0.58}, "doubts_on_the_cross_section": "In HSE06 the capture releases over three times its relaxation energy, where one vibration gives far too little, and other routes usually take over.", "direct_multiphonon_cross_section_at_300_K_cm²": {"HSE06": 8.1e-23, "DD-r²SCAN": "under 1e-24", "HISS": "under 1e-24", "r²SCAN": 9.7e-24}, "in_HSE06": {"coupling_eV_per_u½Å": 0.0045, "coupling_taken_at": "v_Si(-1)", "Sommerfeld_factor_at_300_K": 1.0, "coefficient_at_300_K_cm³_per_s": 1.7e-15, "cross_section_cm²": {"150 K": "under 1e-24", "450 K": 1.7e-20}, "its_activation_energy_near_300_K_eV": 0.39}}, "hole_capture": {"reaction": "v_Si(-1) + h⁺ → v_Si(0)", "centre": "attractive", "energy_released_eV": {"HSE06": 0.36, "DD-r²SCAN": 0.33, "HISS": 0.53, "r²SCAN": 0.22}, "barrier_rests_on_an_extended_curve_in": "HSE06, DD-r²SCAN, HISS and r²SCAN", "barrier_on_the_curves_eV": {"HSE06": "0.3 to 0.5, by where the extension begins", "DD-r²SCAN": "0.3 to 0.5, by where the extension begins", "HISS": 0.36, "r²SCAN": 0.42}, "Marcus's_barrier_eV": {"HSE06": 0.14, "DD-r²SCAN": 0.16, "HISS": 0.33, "r²SCAN": 0.22}, "emitted_light_eV": {"HSE06": 0.27, "DD-r²SCAN": 0.26, "HISS": 0.41, "r²SCAN": 0.19}, "its_width_at_0_K_eV": {"HSE06": 0.05, "DD-r²SCAN": 0.05, "HISS": 0.1, "r²SCAN": 0.04}, "absorbed_light_that_frees_the_carrier_eV": {"HSE06": 0.49, "DD-r²SCAN": 0.44, "HISS": 0.66, "r²SCAN": 0.27}, "doubts_on_the_cross_section": "An attractive centre often captures much faster through its hydrogen-like states.", "direct_multiphonon_cross_section_at_300_K_cm²": {"HISS": 4.5e-18, "r²SCAN": 9.9e-18}, "in_HSE06": {"coupling_eV_per_u½Å": 0.017, "coupling_taken_at": "v_Si(0)", "Sommerfeld_factor_at_300_K": 5.4}}, "agreement_between_methods": {"the_level_lies": {"in the gap's lower half": "HSE06, DD-r²SCAN, HISS and r²SCAN"}, "the_lower_barrier_on_the_curves_is": {"the hole's": "HISS and r²SCAN"}, "the_electron's_capture_is": {"inverted": "HSE06, DD-r²SCAN, HISS and r²SCAN"}, "the_hole's_capture_is": {"inverted": "HSE06, DD-r²SCAN, HISS and r²SCAN"}, "range_of_λ_among_the_hybrids_as_percent_of_its_mean": 34}, "atoms_in_HSE06": {"orbital_that_takes_the_carrier": "By Löwdin's projections at x = 0.5 and one k-point, which can make like atoms differ, it has 22% on Ge2 (mostly p) and 22% on Ge1 (mostly p), and 14% on the half of the atoms that is furthest from the defect.", "bonds_and_near_distances_that_change_most_Å_from_0_to_-1": ["Ge3–Ge4 3.791 → 3.568", "Ge1–Ge2 3.350 → 3.573", "Ge4–Ge2 3.679 → 3.569", "Ge2–Ge3 3.68 → 3.57", "Ge1–Ge4 3.68 → 3.57", "Ge1–Ge3 3.68 → 3.57", "Si1–Ge1 2.478 → 2.421", "Si2–Ge2 2.478 → 2.421", "Si2–Ge6 2.455 → 2.415", "Si1–Ge5 2.455 → 2.415", "Ge6–Si3 2.433 → 2.409", "Ge5–Si4 2.433 → 2.409"], "shortest_distances_between_a_vacancy's_neighbours_Å": ["Ge–Ge 3.35 → 3.57 (3.92 in the perfect crystal)", "Ge–Ge 3.68 → 3.57 (3.92 in the perfect crystal)", "Ge–Ge 3.68 → 3.57 (3.92 in the perfect crystal)", "Ge–Ge 3.68 → 3.57 (3.92 in the perfect crystal)", "Ge–Ge 3.68 → 3.57 (3.92 in the perfect crystal)", "Ge–Ge 3.79 → 3.57 (3.92 in the perfect crystal)"], "columns": "atom | place at x = 0, in Å from the defect's middle | move to x = 1, in Å | moments at x = 0 and 1, in μB", "nearest_atoms": ["Ge1 | 1.18 -1.35 1.18 | 0.08 0.08 0.08 | 0.10 0.35", "Ge2 | -1.19 -1.35 -1.19 | -0.08 0.09 -0.08 | 0.10 0.35", "Ge3 | 1.34 1.32 -1.34 | -0.08 -0.06 0.08 | 0.40 0.35", "Ge4 | -1.34 1.33 1.34 | 0.08 -0.06 -0.08 | 0.40 0.35", "Si1 | 2.65 0.00 2.65 | 0.08 -0.02 0.08 | 0.00 0.06", "Si2 | -2.65 0.00 -2.65 | -0.08 -0.02 -0.08 | 0.00 0.06", "Ge5 | 4.09 -1.38 4.09 | 0.05 0.00 0.05 | 0.00 0.03", "Ge6 | -4.09 -1.38 -4.09 | -0.05 0.00 -0.05 | 0.00 0.03", "Si3 | -5.51 0.00 -5.51 | -0.03 0.00 -0.03 | 0.00 0.02", "Si4 | 5.51 0.00 5.51 | 0.03 0.00 0.03 | 0.00 0.02"]}, "curves_in_HSE06": {"columns": "x | Q in u½Å | the cell's energy in eV above its own minimum, of v_Si(0) | of v_Si(-1). Brackets mark a point that the curve leaves out, as one charge's electrons are changing their state there or before it, and a dash one that wasn't obtained.", "points": ["-4.56 | -13.65 | 2.685 | –", "-3.56 | -10.66 | 1.454 | (2.414)", "-2.46 | -7.35 | 0.630 | 1.399", "-1.24 | -3.72 | 0.150 | 0.614", "0.00 | 0.00 | 0.000 | 0.130", "0.25 | 0.75 | 0.006 | 0.074", "0.50 | 1.50 | 0.022 | 0.033", "0.75 | 2.25 | 0.049 | 0.008", "1.00 | 2.99 | 0.083 | 0.000", "2.01 | 6.03 | (0.230) | 0.149", "3.02 | 9.05 | – | 0.613", "4.02 | 12.04 | – | 1.414", "5.04 | 15.08 | – | 2.626"]}, "host_crystal": {"primitive_cell_Å": ["2.7734 -2.7734 0.0000", "-2.7734 0.0000 -2.7734", "2.7734 2.7734 0.0000"], "supercell_matrix": [[3, 6, 3], [3, 0, 3], [3, 0, -3]], "nearest_image_Å": 16.6, "means_over_directions_in_HSE06": {"optical_permittivity": 12.37, "static_permittivity": 12.4}, "masses_of_one_band_and_valley_in_HSE06": {"electron": {"density_of_states": 0.33, "harmonic_mean": 0.26}, "hole": {"density_of_states": 0.46, "harmonic_mean": 0.16}}}, "notes_on_the_results": {"notes_with_values_in_HSE06_unless_they_name_another_method": ["This v_Si(0) lies 0.03 eV above the lowest that was found at that charge, which has a net spin of 0 μB against this one's 2. The level between the two charges' lowest states is at 0.38 eV from the valence band's edge.", "v_Si(0) has parallel spins that are shared among several atoms, which a hybrid's single determinant may favour too much.", "v_Si(-1) has parallel spins that are shared among several atoms, which a hybrid's single determinant may favour too much.", "When the lowest v_Si(0) was given an electron, it relaxed to a state 0.11 eV above the lowest v_Si(-1), which has a net spin of 3 μB against this one's 1.", "One carrier changes the net spin by only 1 μB, so no single capture joins the two charges' lowest states."]}, "run_times": ["HSE06 relaxation and search for lower electronic states in our DFT code, 4 runs (215 atoms): 30 to 63 s each on one H200.", "HSE06 in our DFT code: both charges' relaxations, the points of both curves, and the searches for lower electronic states (215 atoms): 386 s on one H200.", "HSE06 relaxation of the perfect supercell, and band edges in the primitive cell, in our DFT code (216 atoms): 20 s on one H200.", "HSE06 electron–phonon couplings with the band edges in our DFT code (215 atoms): 358 s on one H200.", "DD-r²SCAN in our DFT code: both charges' relaxations, the points of both curves, and the searches for lower electronic states (215 atoms): 615 s on one H200.", "DD-r²SCAN relaxation of the perfect supercell, and band edges in the primitive cell, in our DFT code (216 atoms): 28 s on one H200.", "HISS in our DFT code: both charges' relaxations, the points of both curves, and the searches for lower electronic states (215 atoms): 504 s on one H200.", "HISS relaxation of the perfect supercell, and band edges in the primitive cell, in our DFT code (216 atoms): 24 s on one H200.", "r²SCAN in our DFT code: both charges' relaxations, the points of both curves, and the searches for lower electronic states (215 atoms): 3,082 s on 32 vCPUs (AMD EPYC).", "r²SCAN relaxation of the perfect supercell, and band edges in the primitive cell, in our DFT code (216 atoms): 45 s on 32 vCPUs (AMD EPYC)."]}